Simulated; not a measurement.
{"formula": "SrCaZr2O6", "space_group": "Cmmm", "property": "infrared spectrum", "method": {"name": "r²SCAN, from the harmonic vibrations at Γ and the Born charges", "program": "dft", "known_error": "In our tests of r²SCAN on 200 measured infrared and Raman lines of 41 crystals, half of the frequencies were within 1.6% and nine in ten within 7%, soft ones worst, but no intensity was compared with a measurement."}, "notes": ["Only a few kinds of bond are examined in naming a mode's motion, so it may also stretch others.", "The lines are at their harmonic, transverse frequencies, and a negative one is imaginary. Stability away from Γ wasn't calculated. Intensities are areas, averaged over directions and for a mole of the formula as it's written. A relative one has the largest as 100, and is null where symmetry forbids the line. Brackets give the direction of the field that is absorbed. Only the main shares of the kinetic energy are given.", "The remaining notes are on the crystal's structure and ground state.", "The gap in r²SCAN is typically 20 to 30% too narrow, by our tests."], "caution": "Some of these results are doubtful; see the notes after them.", "structure": {"cell": {"a": 8.048, "b": 8.118, "c": 4.16}, "sites": [["Sr", "2a", 0, 0, 0], ["Ca", "2b", 0.5, 0, 0], ["Zr", "4f", 0.25, 0.25, 0.5], ["O", "4e", 0.25, 0.25, 0], ["O", "4h", 0.3187, 0, 0.5], ["O", "4j", 0, 0.1853, 0.5]], "relaxed_in": "r²SCAN", "starting_structure": "a calculated one from the Alexandria database"}, "values": {"infrared_active_lines": 19, "strongest_line_cm-1": null, "as_calculated_for_the_unstable_structure": {"strongest_line_cm-1": 557, "its_intensity_km_per_mol": 1808, "total_intensity_km_per_mol": 13150, "highest_polar_longitudinal_frequency_cm-1": 768, "lines": [{"frequency_cm-1": -113, "symmetry": "B2u (∥ b)", "relative_intensity": 42, "raman_active": false, "kinetic_energy": "Ca 56%, O 42%"}, {"frequency_cm-1": -103, "symmetry": "B3u (∥ a)", "relative_intensity": 38, "raman_active": false, "kinetic_energy": "Ca 54%, O 45%"}, {"frequency_cm-1": 46, "symmetry": "B3u (∥ a)", "relative_intensity": 20, "raman_active": false, "kinetic_energy": "Sr 66%, O 20%"}, {"frequency_cm-1": 97, "symmetry": "B2u (∥ b)", "relative_intensity": 9, "raman_active": false, "kinetic_energy": "Sr 53%, O 31%"}, {"frequency_cm-1": 100, "symmetry": "B1u (∥ c)", "relative_intensity": 26, "raman_active": false, "kinetic_energy": "Ca 78%"}, {"frequency_cm-1": 120, "symmetry": "B1u (∥ c)", "relative_intensity": 30, "raman_active": false, "kinetic_energy": "O 51%, Sr 40%"}, {"frequency_cm-1": 139, "symmetry": "B2u (∥ b)", "relative_intensity": 23, "raman_active": false, "kinetic_energy": "O 68%, Zr 19%"}, {"frequency_cm-1": 151, "symmetry": "B3u (∥ a)", "relative_intensity": 3, "raman_active": false, "kinetic_energy": "O 80%, Zr 18%"}, {"frequency_cm-1": 152, "symmetry": "Au", "relative_intensity": null, "raman_active": false, "kinetic_energy": "Zr 96%"}, {"frequency_cm-1": 197, "symmetry": "B2u (∥ b)", "relative_intensity": 33, "raman_active": false, "kinetic_energy": "Zr 45%, O 32%, Ca 16%"}, {"frequency_cm-1": 204, "symmetry": "B3u (∥ a)", "relative_intensity": 24, "raman_active": false, "kinetic_energy": "Zr 49%, O 32%"}, {"frequency_cm-1": 214, "symmetry": "B1u (∥ c)", "relative_intensity": 5, "raman_active": false, "kinetic_energy": "O 50%, Sr 24%, Zr 23%"}, {"frequency_cm-1": 243, "symmetry": "B1u (∥ c)", "relative_intensity": 96, "raman_active": false, "kinetic_energy": "O 67%, Zr 25%"}, {"frequency_cm-1": 257, "symmetry": "B3u (∥ a)", "relative_intensity": 69, "raman_active": false, "kinetic_energy": "O 75%, Zr 20%"}, {"frequency_cm-1": 260, "symmetry": "B2g", "relative_intensity": null, "raman_active": true, "kinetic_energy": "O 100%"}, {"frequency_cm-1": 276, "symmetry": "B2u (∥ b)", "relative_intensity": 46, "raman_active": false, "kinetic_energy": "O 81%"}, {"frequency_cm-1": 302, "symmetry": "Ag", "relative_intensity": null, "raman_active": true, "kinetic_energy": "O 100%"}, {"frequency_cm-1": 314, "symmetry": "B3g", "relative_intensity": null, "raman_active": true, "kinetic_energy": "O 100%"}, {"frequency_cm-1": 365, "symmetry": "B3u (∥ a)", "relative_intensity": 0, "raman_active": false, "kinetic_energy": "Zr 55%, O 27%, Ca 15%"}, {"frequency_cm-1": 370, "symmetry": "B2u (∥ b)", "relative_intensity": 3, "raman_active": false, "kinetic_energy": "Zr 64%, O 25%"}, {"frequency_cm-1": 451, "symmetry": "Ag", "relative_intensity": null, "raman_active": true, "kinetic_energy": "O 100%"}, {"frequency_cm-1": 508, "symmetry": "B2u (∥ b)", "relative_intensity": 74, "raman_active": false, "kinetic_energy": "O 98%", "motion": "stretches Zr–O"}, {"frequency_cm-1": 516, "symmetry": "B3u (∥ a)", "relative_intensity": 89, "raman_active": false, "kinetic_energy": "O 98%", "motion": "stretches Zr–O"}, {"frequency_cm-1": 535, "symmetry": "Au", "relative_intensity": null, "raman_active": false, "kinetic_energy": "O 96%", "motion": "stretches Zr–O"}, {"frequency_cm-1": 557, "symmetry": "B1u (∥ c)", "relative_intensity": 100, "raman_active": false, "kinetic_energy": "O 97%", "motion": "stretches Zr–O"}, {"frequency_cm-1": 566, "symmetry": "B1g", "relative_intensity": null, "raman_active": true, "kinetic_energy": "O 100%", "motion": "stretches Zr–O"}, {"frequency_cm-1": 767, "symmetry": "B1g", "relative_intensity": null, "raman_active": true, "kinetic_energy": "O 100%", "motion": "stretches Zr–O"}]}}, "ground_state": {"method": "r²SCAN", "program": "dft", "energy_above_hull_meV_per_atom": 56, "magnetic_order": "none"}, "notes_on_the_results": {"notes": ["By symmetry, the optical modes are 2Ag + 2B1g + B2g + B3g, seen in Raman spectra alone; 5B1u + 7B2u + 7B3u, seen in infrared spectra alone; and 2Au, seen in neither.", "The second strongest line, at 243 cm⁻¹, is 96% as strong as the strongest, so a small error could make them change places. No line or strength counts as a value, since the structure is unstable.", "The Born charges, as means over directions and each element's atoms, are 2.53 for Sr, 2.54 for Ca, 5.81 for Zr and −2.78 for O. A line's dipole needn't follow from the mean Born charges, since their principal values run from −4.72 to −1.75 for O.", "An imaginary frequency means that in r²SCAN the crystal would distort along that vibration. Moving the atoms along the vibration at 113i cm⁻¹ would lower the space group to Amm2."]}, "run_times": {"this_property": ["r²SCAN DFPT Γ-point phonons, permittivity and Born charges with their ground state (10 atoms, 64 k-points, further k-points of its own for the field's response): 17 s on 16 vCPUs (Intel Xeon)."]}}